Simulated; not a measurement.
{"property": "capture of carriers at a defect's level", "host": "wurtzite AlN", "formula": "AlN", "space_group": "P6_3mc", "defect": "C on a site of N next to a vacancy of N", "symbol": "C_N–v_N", "level": "(0/-1)", "series": ["Capture at the levels of C_N–v_N in wurtzite AlN", "Capture at the (0/-1) level of C_N in wurtzite AlN, alone and with a neighbouring defect", "Capture at the (0/-1) level of v_N in wurtzite AlN, alone and with a neighbouring defect"], "method": "Every value is calculated by DFT, and not measured, in our plane-wave PAW DFT code. Each is under its method's name: the screened hybrid HSE06; DD-r²SCAN, which is r²SCAN with a share of 1/ε∞ = 0.236 of unscreened exact exchange; the middle-range hybrid HISS; or plain r²SCAN, whose gap is too narrow. The cell has 160 sites, on r²SCAN's lattice, with one mean-value k-point and smooth cutoffs centred on 480 eV (HSE06 and HISS) and 510 eV (DD-r²SCAN and r²SCAN). Each charge's start came from a search of many sites, shapes and spins in r²SCAN and HSE06, on an earlier build. HSE06 relaxed those starts. To find two states that a downhill path joins, one charge's structure is then given the other charge and relaxed. Each method relaxed both states at those spins, and followed each along the line through the minima, with closed shells kept unpolarised. Lower electronic states were searched for at both minima's structures, and not at the other points. The points take a looser SCF tolerance than the default, which moved a test's energy by under 0.2 meV. Where the carrier leaves its orbital on the defect, the difference of the two curves is extended as a straight line. Levels have Kumagai and Oba's correction (Phys. Rev. B 89, 195205), and count from that method's own band edges. The ions beyond the cell are added, as a second vibration that a point charge displaces, to the relaxation energies, Huang–Rhys factors, light, barriers and cross-sections. Cross-sections follow Alkauskas, Yan and Van de Walle (Phys. Rev. B 90, 075202), on each method's anharmonic curves. All take HSE06's electron–phonon coupling with the bands within 26 meV of the edge, uncorrected for the cell's charge, and a point charge's Sommerfeld factor at HSE06's harmonic mean mass. That analysis is by our own code. There is no spin–orbit coupling, dispersion term, vibrational entropy or narrowing of the gap by vibrations.", "lab_check": {"result": "This kind missed most of the marks that were set before it was compared with measurements. Only its levels passed. The figures are HSE06's, mostly for Si, Ge and GaN, and no gate oxide or silicon nitride was checked.", "levels": "Passed in HSE06 and DD-r²SCAN, and missed in the other two. 55 of 57 were found, and missed by 0.13 eV on average (10% of the gap), and by up to 0.67. DD-r²SCAN's missed by 0.13, HISS's by 0.18 and r²SCAN's by 0.28. Differences within a host missed by 0.14 eV, which is 90% of their mean size, though those over 0.2 eV had the right sign in 93% of pairs. The only three in oxides (Ga₂O₃ and ZnO) were all about 0.4 eV too shallow (34 to 71% of their depth). HSE06's gaps of GaN and AlN are 8% too narrow, and the other hybrids' 5 to 16% too wide. Oxides' gaps may be further off.", "relaxation_energies": "Missed. 20 were too large by 0.17 eV on average (53% of the measured mean), as an offset and not a factor, and the other hybrids' were larger still. In GaN about 0.07 eV of that comes from how the measured ones are defined. Changes within a host were good to 28%, and those over 0.1 eV had the right sign in 96% of pairs. Ten phonon energies were 37% too low, largely as they leave out the ions beyond the cell.", "light": "Missed. All 16 energies were too low, by 0.45 eV on average (17%; DD-r²SCAN's missed by 12% and HISS's by 11%) and by up to 1.3 in ZnO, though changes over 0.2 eV within a host all had the right sign. Ten widths in GaN were within 11% on average, but their order was unreliable.", "cross_sections": "Missed badly. 30 of 44 got a value. The 16 that release under three times their relaxation energy were off by a median factor of 10, and by up to 10⁵. The other 14 were off by a median factor of about 6,000, and by up to 10¹⁰ or more, nearly all too low, as were all 7 at attractive centres.", "barriers": "Missed. The cross-sections' own had a value for only 11, which missed by 0.02 eV on average, or as much as their size. Of the 16 classical barriers on the curves, 8 were under 0.1 eV, and the rest were 0.12 to 2.3 eV. So a high barrier or a small cross-section here doesn't show that the real capture is slow."}, "known_error": "A random sample, of 69 levels of 25 defects, was repeated in HSE06 in a cell about twice as large, at one k-point. In gaps over 2 eV the levels moved by 0.3% of the gap on average, the relaxation energies by 1.5% of their mean and the barriers by 5% of theirs. In narrower gaps those were 1.3%, 7% and 27%, the last mostly in a few cases. Cross-sections typically moved under twofold, but at worst by over 10⁵ (in Ge). By the later, fuller set of those repeats, about one in nine distances between the minima, and one in seven Huang–Rhys factors, moved by 10% or more. Searching 26 crossings in all coordinates changed their barriers by about 20% of their mean, and lowered 5 by over 0.1 eV. In a small cell, VASP's HSE06 repeated 172 sums of the two relaxation energies to 0.3% of their mean in the wider gaps, and to 0.5% in the narrower. In one more it ended in another electronic state, and was 55% higher. A barrier that rests on an extended curve is rough. Searching 61 defects again, with three times the random moves, found a lower state at 7 of their 183 stable charges (4%).", "definitions": "Q is the mass-weighted distance along the straight line from the higher charge's minimum (x = 0) to the lower's (x = 1). A charge's relaxation energy is its energy at the other's structure above its own minimum. Its phonon energy is from the cell's curvature along Q about that minimum, and its Huang–Rhys factor counts the phonons in its relaxation. A barrier on the curves is the least classical energy at which the two states meet, with the carrier at its band's edge. Tunnelling or a crossing off the line can make a real activation energy far lower, and a repulsive centre's field adds to it. Marcus's is (released − λ)²/4λ, for the mean relaxation energy λ, where the two are within twofold. A capture is inverted if it releases more than the final charge's relaxation energy. Light's energies are vertical ones, between the level and that band's edge. They're given where they lie in the gap and both charges keep the carrier on the defect, and don't show that it glows. A width is at half height, for a Gaussian. It takes one vibration along the line for all those in the cell, and so is narrower than they would give wherever soft and stiff ones both take part. A cross-section is for direct capture by many phonons alone, into one final structure, and is the coefficient over √(3kT/m), with the density-of-states mass. It leaves out capture through excited or hydrogen-like states, other vibrations, Auger capture and light, so a real one can be far larger. The carrier is taken to be in its band, though many oxides trap holes by themselves. A host's atom between the sites, with an empty site beside it, has sometimes just swung aside by about 1 Å, with its bonds whole. A small v is a vacancy.", "notes_with_values_in_HSE06_unless_they_name_another_method": ["Some of these results are doubtful; see the notes after them."], "band_gap_eV": {"HSE06": 5.59, "DD-r²SCAN": 6.65, "HISS": 6.62, "r²SCAN": 4.91}, "level_above_valence_band_eV": {"HSE06": 4.62, "DD-r²SCAN": 5.13, "HISS": 5.21, "r²SCAN": 4.0}, "distance_between_the_minima_u½Å": {"HSE06": 1.7, "DD-r²SCAN": 1.7, "HISS": 1.72, "r²SCAN": 1.68}, "longest_move_of_an_atom_Å": {"HSE06": 0.13, "DD-r²SCAN": 0.14, "HISS": 0.14, "r²SCAN": 0.14}, "part_of_each_relaxation_energy_from_ions_beyond_the_cell_eV": 0.2, "states": [{"charge": 0, "net_spin_μB": 0, "structure_in_HSE06": "One C lies on a 4-fold site of N, with 4 Al at 1.88 to 1.91 Å. A 4-fold site of N is empty, 3.06 Å from the C.", "relaxation_energy_eV": {"HSE06": 0.93, "DD-r²SCAN": 0.97, "HISS": 1.01, "r²SCAN": 0.91}, "phonon_energy_meV": {"HSE06": 46, "DD-r²SCAN": 47, "HISS": 47, "r²SCAN": 46}, "Huang_Rhys_factor": {"HSE06": 18.0, "DD-r²SCAN": 18.0, "HISS": 19.0, "r²SCAN": 17.0}}, {"charge": -1, "net_spin_μB": 1, "structure_in_HSE06": "One C lies on a 4-fold site of N, with 4 Al at 1.90 to 1.92 Å. A 4-fold site of N is empty, 2.99 Å from the C.", "relaxation_energy_eV": {"HSE06": 0.9, "DD-r²SCAN": 0.96, "HISS": 0.99, "r²SCAN": 0.89}, "phonon_energy_meV": {"HSE06": 47, "DD-r²SCAN": 48, "HISS": 49, "r²SCAN": 47}, "Huang_Rhys_factor": {"HSE06": 17.0, "DD-r²SCAN": 18.0, "HISS": 18.0, "r²SCAN": 16.0}}], "electron_capture": {"reaction": "C_N–v_N(0) + e⁻ → C_N–v_N(-1)", "centre": "neutral", "energy_released_eV": {"HSE06": 0.97, "DD-r²SCAN": 1.52, "HISS": 1.4, "r²SCAN": 0.91}, "barrier_rests_on_an_extended_curve_in": "HSE06, DD-r²SCAN and HISS", "barrier_on_the_curves_eV": {"HSE06": 0.0, "DD-r²SCAN": 0.09, "HISS": 0.05, "r²SCAN": 0.0}, "Marcus's_barrier_eV": {"HSE06": 0.0, "DD-r²SCAN": 0.08, "HISS": 0.04, "r²SCAN": 0.0}, "emitted_light_eV": {"HSE06": 0.07, "DD-r²SCAN": 0.56, "HISS": 0.42}, "absorbed_light_that_frees_the_carrier_eV": {"HSE06": 1.9, "DD-r²SCAN": 2.49, "HISS": 2.41, "r²SCAN": 1.81}, "direct_multiphonon_cross_section_at_300_K_cm²": {"HSE06": 8.4e-16, "DD-r²SCAN": 1.5e-16, "HISS": 3.2e-16, "r²SCAN": 8.3e-16}, "its_range_among_the_hybrids_in_decades": 0.7, "in_HSE06": {"coupling_eV_per_u½Å": 0.016, "coupling_taken_at": "C_N–v_N(-1)", "Sommerfeld_factor_at_300_K": 1.0, "coefficient_at_300_K_cm³_per_s": 1.8e-08, "cross_section_cm²": {"150 K": 1.3e-15, "450 K": 6.3e-16}, "its_activation_energy_near_300_K_eV": -0.02}}, "hole_capture": {"reaction": "C_N–v_N(-1) + h⁺ → C_N–v_N(0)", "centre": "attractive", "energy_released_eV": {"HSE06": 4.62, "DD-r²SCAN": 5.13, "HISS": 5.21, "r²SCAN": 4.0}, "barrier_on_the_curves_eV": {"HSE06": "over 2.5", "DD-r²SCAN": "over 2.5", "HISS": "over 2.5", "r²SCAN": "over 2.5"}, "Marcus's_barrier_eV": {"HSE06": "over 2.5", "DD-r²SCAN": "over 2.5", "HISS": "over 2.5", "r²SCAN": "over 2.5"}, "emitted_light_eV": {"HSE06": 3.69, "DD-r²SCAN": 4.16, "HISS": 4.21, "r²SCAN": 3.09}, "its_width_at_0_K_eV": {"HSE06": 0.56, "DD-r²SCAN": 0.57, "HISS": 0.58, "r²SCAN": 0.55}, "absorbed_light_that_frees_the_carrier_eV": {"HSE06": 5.52, "DD-r²SCAN": 6.09, "HISS": 6.2, "r²SCAN": 4.89}, "doubts_on_the_cross_section": "In HSE06 the capture releases over three times its relaxation energy, where one vibration gives far too little, and other routes usually take over. An attractive centre often captures much faster through its hydrogen-like states.", "direct_multiphonon_cross_section_at_300_K_cm²": {"HSE06": "under 1e-24", "DD-r²SCAN": "under 1e-24", "HISS": "under 1e-24", "r²SCAN": "under 1e-24"}, "in_HSE06": {"coupling_eV_per_u½Å": 0.0003, "coupling_taken_at": "C_N–v_N(0)", "Sommerfeld_factor_at_300_K": 16.0}}, "agreement_between_methods": {"the_level_lies": {"in the gap's upper half": "HSE06, DD-r²SCAN, HISS and r²SCAN"}, "the_lower_barrier_on_the_curves_is": {"the electron's": "HSE06, DD-r²SCAN, HISS and r²SCAN"}, "the_electron's_capture_is": {"inverted": "HSE06, DD-r²SCAN, HISS and r²SCAN"}, "the_hole's_capture_is": {"inverted": "HSE06, DD-r²SCAN, HISS and r²SCAN"}, "range_of_λ_among_the_hybrids_as_percent_of_its_mean": 8}, "atoms_in_HSE06": {"orbital_that_takes_the_carrier": "By Löwdin's projections at x = 0.5 and one k-point, which can make like atoms differ, it has 16% on Al7 (mostly p), 15% on Al6 (mostly p), 15% on Al5 (mostly p) and 13% on Al1 (mostly p), and 4% on the half of the atoms that is furthest from the defect.", "bonds_and_near_distances_that_change_most_Å_from_0_to_-1": ["Al5–Al6 3.142 → 2.891", "Al1–Al7 3.208 → 2.957", "Al5–Al1 3.240 → 3.148", "N4–Al5 1.875 → 1.946", "N5–Al6 1.875 → 1.945", "N1–Al8 1.917 → 1.874", "N3–Al7 1.867 → 1.908", "N2–Al7 1.867 → 1.908", "Al1–C1 1.878 → 1.918"], "shortest_distances_between_a_vacancy's_neighbours_Å": ["Al–Al 3.14 → 2.89 (3.11 in the perfect crystal)", "Al–Al 3.21 → 2.96 (3.07 in the perfect crystal)", "Al–Al 3.13 → 3.07 (3.07 in the perfect crystal)", "Al–Al 3.13 → 3.08 (3.07 in the perfect crystal)", "Al–Al 3.24 → 3.15 (3.11 in the perfect crystal)", "Al–Al 3.24 → 3.15 (3.11 in the perfect crystal)"], "columns": "atom | place at x = 0, in Å from the defect's middle | move to x = 1, in Å | moments at x = 0 and 1, in μB", "nearest_atoms": ["C1 | 0.00 -0.89 1.25 | 0.00 0.03 -0.07 | 0.00 0.00", "Al1 | 0.00 -1.03 -0.62 | 0.00 0.07 -0.11 | 0.00 0.12", "Al2 | 0.00 0.90 1.84 | 0.00 0.02 -0.01 | 0.00 0.02", "Al3 | 1.56 -1.80 1.84 | -0.02 0.01 -0.02 | 0.00 0.00", "Al4 | -1.56 -1.80 1.84 | 0.02 0.01 -0.03 | 0.00 0.00", "Al5 | 1.57 1.81 -0.64 | -0.13 0.03 0.04 | 0.00 0.15", "Al6 | -1.57 1.81 -0.64 | 0.12 0.03 0.04 | 0.00 0.15", "Al7 | 0.00 0.89 -3.19 | 0.00 -0.10 0.08 | 0.00 0.13", "N1 | 0.00 -0.90 -3.73 | 0.00 -0.07 -0.07 | 0.00 0.05", "N2 | -1.55 1.78 -3.73 | 0.02 -0.02 0.01 | 0.00 0.00", "N3 | 1.55 1.78 -3.73 | -0.02 -0.02 0.01 | 0.00 0.00", "N4 | 3.08 0.88 -1.25 | -0.05 0.02 0.02 | 0.00 0.00", "N5 | -3.09 0.88 -1.25 | 0.05 0.02 0.03 | 0.00 0.00", "Al8 | 0.00 -0.91 -5.64 | 0.00 -0.02 -0.03 | 0.00 0.01"]}, "curves_in_HSE06": {"columns": "x | Q in u½Å | the cell's energy in eV above its own minimum, of C_N–v_N(0) | of C_N–v_N(-1). Brackets mark a point that the curve leaves out, as one charge's electrons are changing their state there or before it, and a dash one that wasn't obtained.", "points": ["-1.93 | -3.27 | 2.598 | –", "-1.41 | -2.39 | 1.398 | –", "-0.92 | -1.56 | 0.598 | –", "-0.44 | -0.75 | 0.138 | (1.250)", "0.00 | 0.00 | 0.000 | 0.703", "0.25 | 0.42 | 0.045 | 0.404", "0.50 | 0.85 | 0.181 | 0.183", "0.75 | 1.27 | 0.408 | 0.046", "1.00 | 1.70 | 0.729 | 0.000", "1.43 | 2.44 | 1.511 | 0.147", "1.87 | 3.18 | 2.596 | 0.610", "2.31 | 3.93 | 3.984 | 1.411", "2.76 | 4.69 | 5.736 | 2.615"]}, "host_crystal": {"primitive_cell_Å": ["3.1071 0.0000 0.0000", "-1.5536 2.6908 0.0000", "0.0000 0.0000 4.9789"], "supercell_matrix": [[-4, 0, 0], [1, -2, 2], [2, 5, 0]], "nearest_image_Å": 12.4, "means_over_directions_in_r²SCAN": {"optical_permittivity": 4.24, "static_permittivity": 8.23, "mean_longitudinal_optical_phonon_meV": 113}, "masses_of_one_band_and_valley_in_HSE06": {"electron": {"density_of_states": 0.3, "harmonic_mean": 0.3}, "hole": {"density_of_states": 1.6, "harmonic_mean": 0.64}}}, "notes_on_the_results": {"notes_with_values_in_HSE06_unless_they_name_another_method": ["This C_N–v_N(0) lies 0.05 eV above the lowest that was found at that charge. The level between the two charges' lowest states is at 4.67 eV from the valence band's edge."]}, "run_times": ["HSE06 relaxation and search for lower electronic states in our DFT code, 3 runs (159 atoms): 16 to 23 s each on one H100.", "HSE06 in our DFT code: both charges' relaxations, the points of both curves, and the searches for lower electronic states (159 atoms): 106 s on one H100.", "HSE06 relaxation of the perfect supercell, and band edges in the primitive cell, in our DFT code (160 atoms): 16 s on one H200.", "HSE06 electron–phonon couplings with the band edges in our DFT code (159 atoms): 95 s on one H100.", "DD-r²SCAN in our DFT code: both charges' relaxations, the points of both curves, and the searches for lower electronic states (159 atoms): 176 s on one H100.", "DD-r²SCAN relaxation of the perfect supercell, and band edges in the primitive cell, in our DFT code (160 atoms): 17 s on one H200.", "HISS in our DFT code: both charges' relaxations, the points of both curves, and the searches for lower electronic states (159 atoms): 142 s on one H100.", "HISS relaxation of the perfect supercell, and band edges in the primitive cell, in our DFT code (160 atoms): 34 s on one H200.", "r²SCAN in our DFT code: both charges' relaxations, the points of both curves, and the searches for lower electronic states (159 atoms): 474 s on 32 vCPUs (AMD EPYC 9755).", "r²SCAN relaxation of the perfect supercell, and band edges in the primitive cell, in our DFT code (160 atoms): 12 s on one H200."]}